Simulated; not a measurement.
{"formula": "Co3Sn2S2", "space_group": "R-3m", "property": "sound speeds, the Debye temperature, and rough estimates of the thermal conductivity", "method": {"name": "Christoffel's equation for sound, starting from the crystal as relaxed in PBE+U (U = 3.32 eV on Co)", "program": "dft", "run_in": "PBE+U", "by_quantity": ["Debye temperature, longitudinal speed of sound, transverse speed of sound: PBE+U, from the elastic constants"], "in_general": "The elastic constants, from strained cells in the ground state's own method, give the speeds and the Debye temperature. Cahill's model gives the conductivity of a glass, and Slack's formula a rough one for the crystal, with no scattering calculated and the anharmonicity guessed from Poisson's ratio. In our test on 51 measured crystals, with r²SCAN's elastic constants, Slack's was typically off by a factor of 2.6, either way. The ground state's own program gives the stresses. Our own scripts fit the elastic constants to them, and apply the published formulas."}, "values": {"longitudinal_sound_speed_of_a_polycrystal_in_km/s": 4.02, "shear_sound_speed_of_a_polycrystal_in_km/s": 2.15, "Debye_mean_of_the_sound_speeds_in_km/s": 2.35, "highest_sound_speed_in_any_direction_in_km/s": 4.47, "lowest_sound_speed_in_any_direction_in_km/s": 1.53, "acoustic_impedance_of_a_polycrystal_in_MRayl": 27.0, "Debye_temperature_from_the_elastic_constants_in_K": 272, "least_lattice_thermal_conductivity_at_300_K_by_Cahill's_model_in_W/(m_K)": 0.66, "lattice_thermal_conductivity_at_300_K_by_Slack's_formula_in_W/(m_K)": null}, "structure": {"cell": {"a": 5.512, "c": 13.487}, "sites": [["Co", "9d", 0.5, 0, 0.5], ["Sn", "3a", 0, 0, 0], ["Sn", "3b", 0, 0, 0.5], ["S", "6c", 0, 0, 0.283]], "relaxed_in": "PBE+U (U = 3.32 eV on Co)", "starting_structure": "a measured one from the Crystallography Open Database"}, "notes_on_the_results": {"notes": ["Sound, from the elastic constants by the DFT code's PBE+U: in a polycrystal 4.02 km/s lengthwise and 2.15 in shear, from a bulk modulus of 67.2 GPa, a shear modulus of 31.2 GPa and a density of 6.71 g/cm³. Its acoustic impedance is 27.0 MRayl.", "The three waves' speeds in km/s are 3.96, 2.73 and 1.53 along a; 4.44, 2.52 and 2.52 along c. Over all directions they range from 1.53 to 4.47.", "Debye temperature: 272 K, from a mean speed of 2.35 km/s, which is over the single crystal's directions and weights the slowest waves most.", "Cahill's model gives 0.66 W/(m K) at 300 K for the conductivity that its lattice would have as a glass, which is roughly the least that it could have.", "In PBE+U it is a metal, whose electrons carry and scatter heat, so Slack's estimate is left out."]}, "run_times": {"this_calculation": ["PBE+U relaxation in a fixed cell for the elastic constants, 5 runs (7 atoms, 12×12×12 k-mesh, spin-polarised): from 34 s to 7.9 min (both of those: 3 steps) on 16 vCPUs, summing to 22 min."]}}